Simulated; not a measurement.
{"fragment": "Pt(cyclo[C(CH2)CHCHCHCH])(CH3)3", "formula": "PtC9H15", "face": "Pt(111)", "about": "Part of a network of reactions for the thermal atomic layer deposition of Pt on itself. The slab was cut from the crystal at rev-vdW-DF2's lattice (a = 3.954 Å), and is 6.8 Å thick, with its lowest 50% of atoms held. In rev-vdW-DF2's tests of this slab with Cl, CO and an adatom, a finer k-mesh than the energies' moved an energy of adsorption by up to 0.02 eV (1.5%), a wider cell (where the site was the same) by 0.03 eV (1.7%), and more held layers by 0.04 eV (2.7%), where the percentages are of those energies' mean size.", "method": "Plane-wave PAW DFT. rev-vdW-DF2 made the structures and vibrations, from starts that learned potentials proposed, and r²SCAN+rVV10, optB88-vdW and RPBE are single points on those structures. optB88-vdW is close kin to rev-vdW-DF2, so their agreement shows little, and RPBE has no dispersion, so it binds large fragments too weakly. A star marks what is adsorbed. Each fragment is alone in its cell on a clean face, where a film that grows is crowded and rough. Energies are electronic, with no zero-point energy unless they say so. The slab is Pt100, with its lowest 50 atoms held, in a cell of 1.69 nm² by 25 Å, with a dipole correction. Its k-mesh is 2×2 shifted for structures and 2×2 shifted for energies, which are extrapolated from a Gaussian smearing of 0.2 eV. Each energy had a search for lower electronic states. rev-vdW-DF2's also tested for a magnet, and the other methods have spin only where it found one. Free molecules and solids were relaxed in rev-vdW-DF2 too, in cells and meshes of their own, and each method has one cutoff for them and the slab. Atoms count as bonded within 1.22 times the sum of their covalent radii plus 0.1 Å, and hollows of different stacking aren't told apart. Wavenumbers are with the slab held still, so by the reduced mass the stretch of a bond to one of its atoms is too low, by up to about half where that atom is much the lighter.", "search": "The learned potential PET-MAD relaxed 112 starts, which were made by docking it at random sites. It then tried 96 changes to the lowest. Another learned potential relaxed 144 more starts. DFT relaxed 5 of the proposed structures. Its state came from none of those searches' starts, but from a second search or a saddle's descent.", "known_errors": ["Against 9 binding energies of H, O and small molecules on Ru, Rh and Ir, derived from measurements, the mean absolute error was 0.33 eV (29% of the mean size) in rev-vdW-DF2, 0.49 (43%) in r²SCAN+rVV10, 0.33 (29%) in optB88-vdW and 0.29 (25%) in RPBE. In rev-vdW-DF2, all of them were too strong. RPBE's error is mostly that of NH₃ and two alkanes, which it binds too weakly or not at all. In rev-vdW-DF2, 7 differences between them of over 0.2 eV (0.61 on average) were 25% off, and 100% had the right sign. So rev-vdW-DF2 missed our pass mark (0.2 eV and 25%, with differences under 50% off and 85% right in sign). Trends between faces are barely tested. No measured case had a halogen, a precursor or a large ligand, or was on Mo or a compound.", "In all 26 whole reactions that were checked against tabulated enthalpies (of metal halides, carbonyls and RuO₄), all four methods put the way from the gaseous precursor to the film too far uphill, by a mean 1.6 to 1.9 eV a molecule (47% to 57% of the mean size). Their spread doesn't show this error, and how it's shared among the steps is unknown.", "A random 75 early fragments were searched again, about three times as hard and from another seed. In rev-vdW-DF2 that found a state over 0.1 eV lower (3% of a mean formation energy) in 6 of them, by at most 0.8 eV. The larger ones among them had had about 50 to 65 starts on PET-MAD, where later ones have 112."], "first_starts_that_became_something_else_on_PET-MAD": {"Pt(cyclo[C(CH2)CHCHCHCH])(CH3)2* + CH3*": 20, "Pt(CH3)3* + cyclo[C(CH2)CHCHCHCH]*": 18, "Pt(cyclo[C(CH2)CHCHCHCH])(CH3)* + 2 CH3*": 1}, "formation_energy_eV": {"reaction": "Pt(solid) + 9 CH4(g) → Pt(cyclo[C(CH2)CHCHCHCH])(CH3)3* + 10.5 H2(g)", "rev-vdW-DF2": 7.42, "r²SCAN+rVV10": 7.86, "optB88-vdW": 7.42, "RPBE": 11.06, "range": "3.64 eV, 43% of their mean size (0.44 eV without RPBE)", "signs": "agree"}, "in_rev-vdW-DF2": {"bonded": "Pt to 3 Pt; C to 1 Pt (×5)", "bonds_to_the_slab_Å": {"Pt1–Pt(s)": [2.66, 2.68, 2.84], "C2–Pt(s)": [2.1], "C5–Pt(s)": [2.4], "C6–Pt(s)": [2.07], "C8–Pt(s)": [2.17], "C12–Pt(s)": [2.16]}, "own_bonds_Å": {"C2–C5": 1.45, "C5–C6": 1.49, "C6–C8": 1.5, "Pt1–C10": 2.23, "C8–C10": 1.49, "C5–C12": 1.45, "C10–C12": 1.5, "Pt1–C14": 2.11, "Pt1–C18": 2.11, "Pt1–C22": 2.13}, "bader_charge_e": 0.31, "bader_charges_e": {"Pt1": 0.36, "C2": -0.04, "C5": -0.04, "C6": -0.05, "C8": -0.04, "C10": -0.05, "C12": -0.05, "C14": -0.08, "C18": -0.07, "C22": -0.1}, "work_function_eV": {"clean": 5.94, "with_it": 4.84}, "d_band_centre_of_the_bonded_atoms_when_clean_eV": -2.17, "largest_move_of_a_slab_atom_Å": 0.31, "wavenumbers_cm-1": "52 64 89 99 108 119 146 150 168 190 202 223 297 311 325 333 355 386 414 455 495 497 513 590 622 656 737 756 763 783 807 815 838 847 855 871 888 906 931 953 977 1005 1014 1029 1141 1163 1186 1206 1220 1229 1256 1291 1358 1367 1388 1400 1408 1415 1423 1424 2892 2949 2951 2961 2977 2987 3002 3044 3050 3053 3058 3060 3069 3070 3078", "poses_and_their_eV_above_it_on_the_structures_mesh": [["Pt to 3 Pt; C to 1 Pt (×5)", 0.0], ["Pt to 3 Pt; C to 1 Pt (×5)", 0.2], ["Pt to 3 Pt; C to 1 Pt (×4)", 0.2], ["Pt to 3 Pt; C to 1 Pt (×4)", 0.24]], "structure_Å": "Pt1 0.00 0.00 2.24; C2 1.60 -5.58 2.17; H3 0.70 -6.07 2.57; H4 2.53 -5.97 2.60; C5 1.54 -4.13 2.11; C6 2.75 -3.28 2.01; H7 3.65 -3.62 2.56; C8 2.30 -1.88 2.24; H9 3.03 -1.20 2.69; C10 0.93 -1.94 2.80; H11 0.86 -1.83 3.89; C12 0.39 -3.27 2.33; H13 -0.53 -3.68 2.76; C14 1.23 0.72 3.79; H15 2.15 0.12 3.81; H16 0.71 0.65 4.75; H17 1.48 1.76 3.56; C18 -1.48 -0.80 3.52; H19 -2.41 -0.25 3.34; H20 -1.62 -1.85 3.25; H21 -1.16 -0.69 4.56; C22 -1.03 1.75 2.88; H23 -2.02 1.75 2.40; H24 -1.14 1.72 3.97; H25 -0.45 2.63 2.57; Pt(s) -1.12 -1.05 0.04; Pt(s) 1.80 -1.02 0.31; Pt(s) 0.37 1.42 0.02; Pt(s) 1.73 -5.95 0.11; Pt(s) 0.28 -3.45 0.18; Pt(s) 3.23 -3.46 0.00"}, "notes_on_the_results": {"doubts": ["It has a ring that lies on the slab, and holds its Pt by only one carbon, so it's well on the way to splitting."]}, "run_times": ["a search for a fragment's poses with the learned potential PET-MAD (125 atoms): 1,890 s on 16 vCPUs (Intel Xeon).", "relaxations with a learned potential, and not DFT (125 atoms): 36 s on one shared H100.", "rev-vdW-DF2 relaxation of a slab, 6 runs (100 to 125 atoms): 124 to 840 s each on 16 vCPUs (AMD EPYC, Intel Xeon).", "rev-vdW-DF2 single point on a slab, with a search for lower electronic states, 3 runs (100 to 125 atoms): 39 to 2,247 s each on 16 vCPUs (AMD EPYC, Intel Xeon).", "r²SCAN+rVV10 single point on a slab, with a search for lower electronic states, 2 runs (100 to 125 atoms): 258 to 310 s each on 16 vCPUs (AMD EPYC).", "optB88-vdW single point on a slab, with a search for lower electronic states, 2 runs (100 to 125 atoms): 83 to 94 s each on 16 vCPUs (AMD EPYC).", "RPBE single point on a slab, with a search for lower electronic states, 2 runs (100 to 125 atoms): 99 to 174 s each on 16 vCPUs (AMD EPYC, Intel Xeon).", "rev-vdW-DF2 force constants of an adsorbate by finite differences in the DFT code, 5 runs (125 atoms): 1,257 to 9,438 s each on 16 vCPUs (AMD EPYC, Intel Xeon)."]}